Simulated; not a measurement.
{"formula": "VCoGa", "space_group": "P-62m", "property": "magnetocrystalline anisotropy and orbital moments", "method": {"name": "r²SCAN with spin–orbit coupling, in the projected form, by second variation, summed by tetrahedra, without the spins' canting", "program": "dft", "known_error": "On 20 ferromagnetic metals in our tests, given their measured structures and orders, it had the measured easy direction for 16 and the anisotropy constant within a factor of two for 10, but another order can reverse its sign. r²SCAN has no unique form for spins that can tilt. On 60 random magnets with small cells, in the DFT code but with smearing, older PAW data and coarser k-meshes, the spin–orbit part in its multicollinear form, which we trust less, differed from the projected form's by a median of 21%, and had the other sign for 6."}, "notes": ["The anisotropy is for 0 K, and includes the dipolar energy. We haven't tested the orbital moments against measurements.", "The remaining notes are on the crystal's structure and ground state.", "r²SCAN puts the magnetic metals Cr, Fe and Co too low in energy beside many of their compounds, so one that has been made can seem unstable, most of all where that element is among its competing phases."], "caution": "The crystal's structure or ground state is in some doubt; see the notes after the results.", "values": {"anisotropy_constant_MJ_per_m3": 0.13, "anisotropy_energy_meV_per_magnetic_atom": 0.023, "easy_axis": "c", "direction_is_clear_of_the_k_point_error": true, "orbital_moments_μB": {"spins along c": {"V": -0.012, "Co1": 0.032}, "spins along a": {"V": -0.007, "Co1": 0.038}}}, "structure": {"cell": {"a": 6.927, "c": 2.665}, "sites": [["V", "3f", 0.3654, 0, 0], ["Co", "1a", 0, 0, 0], ["Co", "2d", "1/3", "2/3", 0.5], ["Ga", "3g", 0.7013, 0, 0.5]], "relaxed_in": "r²SCAN", "starting_structure": "a calculated one from the Alexandria database"}, "ground_state": {"method": "r²SCAN", "program": "dft", "energy_above_hull_meV_per_atom": 94, "magnetic_order": "antiferromagnetic"}, "notes_on_the_results": {"notes": ["In the calculated order, spins are opposed in all of the Co1–V pairs at 2.53 Å and in all of the Co1–Co1 pairs at 2.67 Å. An element's sites are numbered as they come in the structure. The real crystal's pattern can be another.", "Spin–orbit coupling is added to the collinear state by second variation. In r²SCAN the spin moments within atomic spheres are V ±0.75, Co1 ±0.71 μB. The magnetic atoms are taken to be those of V and Co1.", "The easy axis is c. Spins at right angles to it, along a, cost 0.0232 meV per magnetic atom more, so K = 0.134 MJ/m³, to within about 0.011 from the k-points and how they are summed.", "In meV per magnetic atom, the energy along a less that along c is made of +0.0305 from spin–orbit coupling in second variation with smearing, −0.0037 from removing the smearing and −0.0037 from the dipolar fields between the atoms (without a sample's shape). Half the change in each element's spin–orbit energy is V −0.0028, Co +0.0354, Ga −0.0015. That splits what two elements cause together equally between them, and would add up to the first part if second order were exact.", "Orbital moments are means over a site's atoms, projected on orthogonalised (Löwdin) atomic orbitals, in second variation, and positive where parallel to the atom's spin.", "The dipolar part is summed over the spin density of the run without spin–orbit coupling. It leaves out each atom's field on itself, taking an atom to be all the points that lie nearest to it.", "In its projected form, r²SCAN sees the spin density only along the direction that is being tested, so a tilt of the spins away from that direction has no exchange field. Symmetry lets the spins cant when they lie along some of these directions. The projected form leaves out the energy of that canting, which can exceed the whole anisotropy, and reverse its sign.", "The finest k-mesh has 2,016 points. The directions' energies are summed on it by tetrahedra, which have no smearing but converge more slowly with the k-mesh. The density, the spin and orbital moments and the elements' shares have a Gaussian smearing of 0.1 eV. The PAW data and the cutoff, of 561 eV, are the defaults of the DFT code.", "The remaining notes are on the crystal's structure and ground state.", "DFT often gives a metal weak moments that the real one lacks, so this one's may not be real."]}, "run_times": {"this_property": ["r²SCAN single point (18 atoms, 252 k-points, spin-polarised): 35 s on 8 vCPUs (Intel Xeon).", "NumPy and SciPy, dipolar sum over the spin density: 7 s on 8 vCPUs (Intel Xeon).", "r²SCAN single point with force-theorem magnetic anisotropy, continued from the converged state (18 atoms, 252 k-points, 2,016-point k-mesh for the non-self-consistent bands, spin-polarised): 5.7 min on 8 vCPUs (Intel Xeon).", "Together these used 51 vCPU-minutes."]}}